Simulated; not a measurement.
{"formula": "Ca3Pt4Si2", "space_group": "C2/m", "property": "optical response and colour of a metal", "method": {"name": "r²SCAN", "program": "dft", "known_error": "In our tests on 21 metals, its reflectance near 633 nm missed the measured one by 4 percentage points in the median, but by 19 to 28 in copper, TiN and AuAl₂, and in an earlier test by 38 in VN."}, "notes": ["The spectrum is that of independent particles, without local fields or spin–orbit coupling. The free electrons' damping isn't calculated, but taken as 0.1 eV. The transitions between bands are smeared by 0.1 eV, and their lifetimes, which would smooth peaks and dips, are left out.", "A reflectance is a flat surface's at normal incidence, and the colour is that of its mirror reflection in daylight. They and ε are means over polarisations. The film is free-standing and has that mean ε, and the sunlight is AM1.5G. The sphere is far smaller than the wavelength, and a value for a range is a mean over photon energy.", "The lowest plasmon is taken as the first energy at which ε₁ rises through zero with an ε₂ under 2, or under 5 if that zero is sharp. The strongest peak of energy loss can lie far higher. Over 8 eV ε₁ often grazes zero, so the plasmon can be many eV wide, and another zero could have counted. Its energy hasn't been tested against measurement."], "values": {"unscreened_plasma_energy_of_free_electrons_eV": 3.93, "least_unscreened_plasma_energy_over_polarisations_eV": 2.07, "polarisation_of_plasmon_and_onset": "in the direction in which the crystal conducts best", "lowest_plasmon_eV": 13.05, "interband_onset_eV": null, "reflectance_percent": {"450 nm": 45, "550 nm": 54, "633 nm": 58, "650 nm": 59}, "permittivity_at_633_nm": {"ε1": -5.3, "ε2": 12}, "interband_ε2": {"0.5 eV": 62, "0.75 eV": 51, "1 eV": 46, "1.25 eV": 28, "1.5 eV": 19, "2 eV": 12, "3 eV": 10, "5 eV": 5.6}, "plasmonic_quality_−ε1/ε2_at_633_nm": 0.43, "colour_CIELAB": {"L*": 79, "a*": 0, "b*": 8, "C*": 8}, "sunlight_absorbed_by_an_opaque_piece_percent": 39, "daylight_through_a_10_nm_film_percent": 36, "width_of_hyperbolic_range_eV": 0.0, "absorption_of_a_small_sphere_in_water_um2_per_um3": {"400 to 700 nm": 22, "700 to 1350 nm": 5.1}, "mean_interband_ε2_from_800_to_2500_nm": 40}, "structure": {"cell": {"a": 10.622, "b": 4.241, "c": 8.386, "beta": 108.83}, "sites": [["Ca", "2a", 0, 0, 0], ["Ca", "4i", 0.3751, 0, 0.3026], ["Pt", "4i", 0.1096, 0, 0.4248], ["Pt", "4i", 0.2791, 0, 0.9144], ["Si", "4i", 0.3265, 0, 0.6615]], "relaxed_in": "r²SCAN", "starting_structure": "a calculated one from the Alexandria database"}, "ground_state": {"method": "r²SCAN", "program": "dft", "energy_above_hull_meV_per_atom": 69, "magnetic_order": "none"}, "notes_on_the_results": {"notes": ["The free electrons' plasma energy is 3.93 eV (5.0 along b, 4.1 at 20° from c and 2.1 at 39° from a). The plasmon is given for light polarised in the direction in which the crystal conducts best. That polarisation's ε₁ first rises through zero at 6.96 eV, but with an ε₂ of 3.0 that is too damped to count as a plasmon. With such a loss a zero counts only if its width is under a fifth of its energy, and this one's width is 2.59 eV. The lowest zero that is sharp, or has little loss, is the plasmon at 13.05 eV.", "For light polarised in the direction in which the crystal conducts best, the ε₂ of the transitions between bands is already over 1 at 0.3 eV, the lowest energy that is looked at, so no onset is given. A clear window, in which it stays under 1 just above the plasmon, is looked for only where the plasmon lies under 5 eV.", "At 633 nm, by axis, ε is −11 + 13i at 19° from c, −9.3 + 12i along b and 4.6 + 13i at 37° from a. Depending on the polarisation, the reflectance runs from 41 to 68%, a contrast of 27 points.", "The absorption of a small sphere of it in water has no strong, clear peak between 0.5 and 5 eV, but rises to 72 μm² per μm³ by 5 eV. The sphere's plasmon needs ε₁ near −3.5 and a small ε₂.", "From 3.77 eV to 7.48 eV, ε₁ is negative for one polarisation and positive for another, and that is the widest of several such stretches. But to count as hyperbolic it has to be larger in size than ε₂ in both, and no such range is 0.05 eV wide. Within that stretch it comes nearest at 5.16 eV, where ε is −0.83 + 5.0i along b and 0.85 + 5.5i nearly perpendicular to the bc plane."]}, "run_times": {"this_property": ["r²SCAN single point with independent-particle optics (9 atoms, 384 k-points, 143 bands, k·p interpolation between the k-points): 31 s on 16 vCPUs (AMD EPYC)."]}}